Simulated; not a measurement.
{"property": "core-level binding energies and their shifts (XPS)", "surface": "bare Ge(100), with buckled dimers (p(2×2))", "species": "What this step leaves on the surface.", "step": "Dissociative adsorption, on bare Ge(100), with buckled dimers (p(2×2)): Ta(NMe₂)₅ dissociates at its bond to NMe₂", "equation": "Ta(NMe₂)₅ → Ta(NMe₂)₄* + NMe₂*", "notation": "A star marks what is bound to the surface. NMe₂ is dimethylamido.", "molecules": ["Ta(NMe₂)₅, pentakis(dimethylamido)tantalum (PDMAT)"], "structure_from": "r²SCAN+rVV10 in our DFT code relaxed it, after a search with a learned potential. In that functional the step's energy is -2.11 eV, where a negative one is downhill. That doesn't show that the step occurs, and the product may have lower forms.", "series": ["Core levels after a step on several surfaces: Ta(NMe₂)₅ dissociates at its bond to NMe₂, changing the surface"], "slab": "The slab was cut from the bulk crystal, with 7 atomic layers and an H-capped back. The lowest 2 layers and their H are held. Here its cell has 56 Ge, 46 H, Ta, 10 C and 5 N in all, on 1.28 nm², which makes 0.78 of the added species per nm². The p(2×2) buckling stands in for the real face's closely related c(4×2).", "definition": "A binding energy is the energy that takes one electron out of that atom's core shell, with the other electrons relaxed and the nuclei held, as in the main line of an X-ray photoelectron spectrum (XPS). It counts from the clean face's vacuum level, with the substrate's own lines held where they are on the clean face, as spectra are aligned in practice. A measured spectrum counts from the sample's Fermi level, and so lies several eV lower, so it's the distances between the lines here, the substrate's included, that compare with one. A shift is this line less the other, so that a positive one is a higher binding energy. Its initial-state part is the change in the depth of the shell's Kohn–Sham level without a hole, and its final-state part is the rest, which is negative where the hole is better screened. Satellites, multiplets and vibrations are left out.", "method": "Plane-wave PAW DFT in VASP 6.6.1, in r²SCAN, HSE06 and PBEsol, all on that one structure, with a cutoff of 450 eV, real-space projectors, Gaussian smearing of 0.05 eV, a shifted 2×2 mesh, and the Coulomb kernel cut off across the vacuum. The PAW files are Ge_d, H, Ta_pv, C and N_GW. Each energy is the difference of two self-consistent total energies, with and without the hole (ΔSCF). The hole is spherical and has no spin, and the rest of the core is frozen. The runs have no spin. The electron leaves the slab. Our own classical correction turns the thin slab, with a hole in every cell, into a thick solid with one hole. It treats the hole as a charge in a layered dielectric (after Komsa and Pasquarello, Phys. Rev. Lett. 110, 095505, 2013), whose permittivity is the slab's own answer to a field in r²SCAN. With a hole the bands' fillings are held, with few or no empty bands, so VASP's warnings of too few bands and of their order are expected. The energy is minimised until a step gains under 3 meV, or for at most 16 steps (twice, if those still gain over 30), in PBEsol from the ground state's orbitals, and then in each other functional from the last one's. That aims at the state which grows out of the ground state, though where the hole pulls an empty level down, electrons can drift into it. Ge's 3d shell is in the valence, so a hole in its 3p shell stands in for one in 3d. HSE06 took one point of that mesh, plus r²SCAN's change from there to the whole mesh. Charges are Bader's, from critic2, and count the hole's own. They're only a rough guide to a shift, since a hole makes its atom's basin swell, and the border between two atoms of one element moves easily. So a species' gain of Bader electrons overstates what the hole draws from the slab, most of all where its atom is bonded to the surface. A bond here is a distance within about 0.4 Å of the sum of two covalent radii.", "scale": "The calculation gives only differences, so each functional is made to match one measured line of each element, which no shift depends on: Ta 4f7/2 at 21.6 eV from the Fermi level in tantalum (as given by the X-Ray Data Booklet), with HSE06 made to match r²SCAN on TaCl5 gas instead; N 1s at 405.52 eV in NH3 gas (as given by Jana and Herbert, 2023); C 1s at 290.84 eV in CH4 gas (as given by Wang and Chong, 2025); Ge 3d5/2 at 36.85 eV in GeH4 gas (our estimate from the unresolved doublet's 36.9 eV in Perry and Jolly, 1973, on a later calibration). ", "known_errors": "Our lab check was on bare and ended faces of Si, Ge, diamond and SiC, small organic molecules on Si and Ge, and bare III–V faces. r²SCAN missed 31 measured shifts between two lines of one element in one sample by 0.12 eV on average, or 25% of their mean size (HSE06 by 0.12 eV and PBEsol by 0.14 eV), and by 0.6 at most, and had the right sign in 24 of the 25 of 0.2 eV or more. It missed 6 distances between lines of unlike elements by 0.17 eV on average, or 0.06% (HSE06 by 0.16 eV and PBEsol by 0.24 eV), and by 0.3 at most. In a change of those from one species or surface to another it missed by 0.23 eV, or 25% of the changes' mean size. That met our own marks. It had no case like this one, with such a species on this sort of substrate, so these values' errors may be larger. A transition metal's own line in a compound is less sure: r²SCAN missed 6 measured shifts of Ti, Cr, Fe and Co between gases by 0.45 eV on average, or 18% (HSE06 by 0.30 eV). The scale of Ta is set in a metallic crystal, and carries over to other materials less well. On such scales r²SCAN's binding energies of gases were off from measurements by -0.1 to +0.1 eV for Sn, -1.2 to -0.3 eV for Ti, -1.1 to -0.3 eV for Cr, +0.3 to +0.4 eV for Fe and +0.2 to +0.9 eV for Co (at most 0.3%), and no other element was tested. A distance between such a line and another element's has that error too, and shifts between like compounds should be surer. On the molecules by which we chose the PAW files, r²SCAN's shifts differed on average from those of all-electron PySCF, whose whole core relaxes, by 0.19 eV for Ta (6%; 3 molecules; 0.07 eV in the final-state part alone), 0.04 eV for N (1%; 8 molecules; 0.02 eV in the final-state part alone), 0.05 eV for C (1%; 10 molecules; 0.03 eV in the final-state part alone) and 0.04 eV for Ge (1%; 5 molecules; 0.10 eV in the final-state part alone). In tests on a few insulators and semiconductors, a line moved by 0.03 eV on average and 0.16 at most with the holes twice as far apart, at the same coverage (21 holes, in PBEsol); by 0.03 eV on average and 0.10 at most with a thicker slab (9 holes, in PBEsol); by 0.01 eV on average and 0.08 at most with a finer k-mesh (15 holes, in PBEsol); by 0.03 eV on average and 0.13 at most with a cutoff of 600 eV and exact projectors (9 holes, in r²SCAN). No shift of a surface species from a free molecule was checked against measurements, and such a one also has the error of the face's vacuum level. The lines are for this coverage, and include the field of the species in the other cells. In three PBEsol tests outside metals, a quarter of the coverage moved a line by 0.14 to 0.37 eV, or 14 to 27% of the species' change to the vacuum level. A line also depends on its structure: bonds 0.02 Å shorter moved one molecule's Hf 4f by 0.22 eV.", "substrate": {"about": "Its own lines are of a hole on one atom near the clean slab's middle, which is only 4 Å under its outermost atoms, moved by their initial-state shifts to the mean of that element's atoms there.", "binding_energy_eV": {"Ge 3d5/2": {"r²SCAN": 33.8, "HSE06": 33.82, "PBEsol": 33.82}}, "standard_deviation_of_those_atoms'_levels_in_r²SCAN_eV": {"Ge": 0.07}, "electronic_permittivity_in_the_slab's_middle_in_r²SCAN": 15.6, "change_of_the_vacuum_level_from_the_clean_face's_in_r²SCAN_eV": -1.59}, "lines": [{"line": "Ta 4f7/2", "atom": "Ta1", "which_is": "Ta in C8H24N4Ta, bonded to 4 N, and to Ge of the surface", "atoms_like_it_with_itself": 1, "bond_lengths_ang": {"N": [1.96, 1.97, 2.04, 2.14], "surface Ge": [2.78]}, "height_over_the_clean_face's_outermost_heavy_atom_ang": 2.2, "doubt": "Its energy was slow to settle, probably as electrons drifted into a level that the hole pulls down. So every functional's value may include some or all of that transfer, and a measured line may be split, or lie higher. ", "binding_energy_eV": {"r²SCAN": 29.65, "HSE06": 29.49, "PBEsol": 29.13}, "shifts": [{"from": "free Ta(NMe2)5's Ta bonded to 5 N", "eV": {"r²SCAN": 0.27, "HSE06": 0.15, "PBEsol": 0.23}, "initial-state_part_in_r²SCAN_eV": 2.23, "final-state_part_in_r²SCAN_eV": -1.96}], "in_r²SCAN": {"bader_charge_without_and_with_the_hole_e": [2.32, 1.9], "species'_gain_of_bader_electrons_with_the_hole": 0.66, "correction_for_the_hole's_images_already_included_eV": 2.73}}, {"line": "N 1s", "atom": "N2", "which_is": "N in C2H6N, bonded to 2 C, and to Ge of the surface", "atoms_like_it_with_itself": 1, "bond_lengths_ang": {"C": [1.45, 1.45], "surface Ge": [1.9]}, "height_over_the_clean_face's_outermost_heavy_atom_ang": 1.2, "binding_energy_eV": {"r²SCAN": 402.85, "HSE06": 402.81, "PBEsol": 402.94}, "shifts": [{"from": "free Ta(NMe2)5's N bonded to 2 C and Ta (the mean of 5 such atoms, at 402.88 eV in r²SCAN, which lie from 402.74 to 403.32)", "eV": {"r²SCAN": -0.04, "HSE06": -0.13, "PBEsol": -0.12}, "initial-state_part_in_r²SCAN_eV": 1.54, "final-state_part_in_r²SCAN_eV": -1.58}], "in_r²SCAN": {"bader_charge_without_and_with_the_hole_e": [-1.25, -1.2], "species'_gain_of_bader_electrons_with_the_hole": 0.31, "correction_for_the_hole's_images_already_included_eV": 2.63}}, {"line": "C 1s", "atom": "C3", "which_is": "C in C2H6N, bonded to 3 H and N", "atoms_like_it_with_itself": 2, "bond_lengths_ang": {"H": [1.09, 1.1, 1.11], "N": [1.45]}, "height_over_the_clean_face's_outermost_heavy_atom_ang": 2.0, "binding_energy_eV": {"r²SCAN": 290.38, "HSE06": 290.33, "PBEsol": 290.27}, "shifts": [{"from": "free Ta(NMe2)5's C bonded to 3 H and N", "eV": {"r²SCAN": -0.29, "HSE06": -0.36, "PBEsol": -0.38}, "initial-state_part_in_r²SCAN_eV": 1.25, "final-state_part_in_r²SCAN_eV": -1.54}], "in_r²SCAN": {"bader_charge_without_and_with_the_hole_e": [0.34, -0.77], "species'_gain_of_bader_electrons_with_the_hole": 0.21, "correction_for_the_hole's_images_already_included_eV": 2.75}}, {"line": "N 1s", "atom": "N4", "which_is": "N in C8H24N4Ta, bonded to 2 C and Ta, and to Ge of the surface", "atoms_like_it_with_itself": 1, "bond_lengths_ang": {"C": [1.47, 1.48], "Ta": [2.14], "surface Ge": [2.11]}, "height_over_the_clean_face's_outermost_heavy_atom_ang": 1.3, "binding_energy_eV": {"r²SCAN": 404.32, "HSE06": 404.35, "PBEsol": 404.34}, "shifts": [{"from": "free Ta(NMe2)5's N bonded to 2 C and Ta (the mean of 5 such atoms, at 402.88 eV in r²SCAN, which lie from 402.74 to 403.32)", "eV": {"r²SCAN": 1.44, "HSE06": 1.41, "PBEsol": 1.29}, "initial-state_part_in_r²SCAN_eV": 3.36, "final-state_part_in_r²SCAN_eV": -1.92}], "in_r²SCAN": {"bader_charge_without_and_with_the_hole_e": [-1.28, -1.21], "species'_gain_of_bader_electrons_with_the_hole": 0.35, "correction_for_the_hole's_images_already_included_eV": 2.64}}, {"line": "N 1s", "atom": "N5", "which_is": "N in C8H24N4Ta, bonded to 2 C and Ta", "atoms_like_it_with_itself": 1, "bond_lengths_ang": {"C": [1.45, 1.46], "Ta": [2.04]}, "height_over_the_clean_face's_outermost_heavy_atom_ang": 4.1, "binding_energy_eV": {"r²SCAN": 403.28, "HSE06": 403.25, "PBEsol": 403.38}, "shifts": [{"from": "free Ta(NMe2)5's N bonded to 2 C and Ta (the mean of 5 such atoms, at 402.88 eV in r²SCAN, which lie from 402.74 to 403.32)", "eV": {"r²SCAN": 0.4, "HSE06": 0.31, "PBEsol": 0.32}, "initial-state_part_in_r²SCAN_eV": 1.89, "final-state_part_in_r²SCAN_eV": -1.49}], "in_r²SCAN": {"bader_charge_without_and_with_the_hole_e": [-1.23, -1.19], "species'_gain_of_bader_electrons_with_the_hole": 0.4, "correction_for_the_hole's_images_already_included_eV": 3.03}}, {"line": "N 1s", "atom": "N6", "which_is": "N in C8H24N4Ta, bonded to 2 C and Ta", "atoms_like_it_with_itself": 2, "bond_lengths_ang": {"C": [1.45, 1.46], "Ta": [1.96]}, "height_over_the_clean_face's_outermost_heavy_atom_ang": 2.7, "binding_energy_eV": {"r²SCAN": 403.4, "HSE06": 403.35, "PBEsol": 403.49}, "shifts": [{"from": "free Ta(NMe2)5's N bonded to 2 C and Ta (the mean of 5 such atoms, at 402.88 eV in r²SCAN, which lie from 402.74 to 403.32)", "eV": {"r²SCAN": 0.52, "HSE06": 0.41, "PBEsol": 0.43}, "initial-state_part_in_r²SCAN_eV": 2.26, "final-state_part_in_r²SCAN_eV": -1.74}], "in_r²SCAN": {"bader_charge_without_and_with_the_hole_e": [-1.25, -1.19], "species'_gain_of_bader_electrons_with_the_hole": 0.34, "range_of_the_like_atoms'_initial-state_shifts_from_this_one_eV": [0.0, 0.12], "correction_for_the_hole's_images_already_included_eV": 2.81}}, {"line": "C 1s", "atom": "C7", "which_is": "C in C8H24N4Ta, bonded to 3 H and N", "atoms_like_it_with_itself": 8, "bond_lengths_ang": {"H": [1.09, 1.1, 1.1], "N": [1.45]}, "height_over_the_clean_face's_outermost_heavy_atom_ang": 2.3, "binding_energy_eV": {"r²SCAN": 290.82, "HSE06": 290.8, "PBEsol": 290.66}, "shifts": [{"from": "free Ta(NMe2)5's C bonded to 3 H and N", "eV": {"r²SCAN": 0.15, "HSE06": 0.11, "PBEsol": 0.01}, "initial-state_part_in_r²SCAN_eV": 1.74, "final-state_part_in_r²SCAN_eV": -1.59}], "in_r²SCAN": {"bader_charge_without_and_with_the_hole_e": [0.38, -0.74], "species'_gain_of_bader_electrons_with_the_hole": 0.23, "range_of_the_like_atoms'_initial-state_shifts_from_this_one_eV": [-0.23, 0.07], "correction_for_the_hole's_images_already_included_eV": 2.83}}, {"line": "Ge 3d5/2", "atom": "Ge8", "which_is": "surface Ge bonded to 3 Ge, and to Ta of the species", "atoms_like_it_with_itself": 1, "bond_lengths_ang": {"Ge": [2.5, 2.54, 2.62], "species Ta": [2.78]}, "height_over_the_clean_face's_outermost_heavy_atom_ang": -0.2, "binding_energy_eV": {"r²SCAN": 33.6, "HSE06": 33.67, "PBEsol": 33.64}, "shifts": [{"from": "the substrate's own line", "eV": {"r²SCAN": -0.2, "HSE06": -0.15, "PBEsol": -0.19}, "initial-state_part_in_r²SCAN_eV": -0.22, "final-state_part_in_r²SCAN_eV": 0.02}], "in_r²SCAN": {"bader_charge_without_and_with_the_hole_e": [-0.19, -0.47], "correction_for_the_hole's_images_already_included_eV": 2.55}}, {"line": "Ge 3d5/2", "atom": "Ge9", "which_is": "surface Ge bonded to 3 Ge, and to N of the species", "atoms_like_it_with_itself": 1, "bond_lengths_ang": {"Ge": [2.49, 2.49, 2.54], "species N": [1.9]}, "height_over_the_clean_face's_outermost_heavy_atom_ang": -0.4, "binding_energy_eV": {"r²SCAN": 34.01, "HSE06": 34.04, "PBEsol": 33.99}, "shifts": [{"from": "the substrate's own line", "eV": {"r²SCAN": 0.21, "HSE06": 0.21, "PBEsol": 0.17}, "initial-state_part_in_r²SCAN_eV": 0.04, "final-state_part_in_r²SCAN_eV": 0.17}], "in_r²SCAN": {"bader_charge_without_and_with_the_hole_e": [0.5, 0.28], "correction_for_the_hole's_images_already_included_eV": 2.5}}, {"line": "Ge 3d5/2", "atom": "Ge10", "which_is": "surface Ge bonded to 3 Ge, and to N of the species", "atoms_like_it_with_itself": 1, "bond_lengths_ang": {"Ge": [2.46, 2.48, 2.62], "species N": [2.11]}, "height_over_the_clean_face's_outermost_heavy_atom_ang": -0.6, "binding_energy_eV": {"r²SCAN": 34.39, "HSE06": 34.47, "PBEsol": 34.34}, "shifts": [{"from": "the substrate's own line", "eV": {"r²SCAN": 0.59, "HSE06": 0.64, "PBEsol": 0.52}, "initial-state_part_in_r²SCAN_eV": 0.49, "final-state_part_in_r²SCAN_eV": 0.1}], "in_r²SCAN": {"bader_charge_without_and_with_the_hole_e": [0.17, -0.03], "correction_for_the_hole's_images_already_included_eV": 2.53}}], "agreement_of_the_functionals": {"shifts_whose_sign_they_agree_on": 8, "shifts_whose_sign_they_disagree_on": 0, "other_shifts_within_0.1_eV_of_zero_in_one_or_more": 2, "their_mean_span": "0.10 eV, or 25% of the shifts' mean size"}, "clean_face's_top_atoms'_binding_energies_in_r²SCAN_eV": ["Ge bonded to 3 Ge, 0.0 Å deep: 33.29", "Ge bonded to 4 Ge, 1.6 Å deep: 33.65", "Ge bonded to 3 Ge, 0.8 Å deep: 33.86"], "structure": {"about": "In Å, with z along the outward normal. The atoms with lines are numbered, and the rest of the species and the slab's nearest atoms follow.", "cell_ang": [[11.313, 0.0, 0.0], [0.0, 11.313, 0.0], [0.0, 0.0, 26.0]], "atoms": ["Ta1 0.00 0.00 0.00", "N2 4.35 1.91 -0.96", "C3 4.76 3.05 -0.17", "N4 1.44 -1.34 -0.85", "N5 0.63 -0.45 1.89", "N6 0.28 1.89 0.46", "C7 -3.09 -0.26 0.10", "Ge8 -0.96 1.12 -2.36", "Ge9 3.56 2.39 -2.62", "Ge10 0.86 -0.72 -2.79", "C -0.72 2.95 0.46", "C 1.54 2.36 1.02", "H -0.42 3.74 -0.24", "H -1.70 2.57 0.16", "H -0.80 3.39 1.46", "H 2.34 1.63 0.87", "H 1.43 2.55 2.10", "H 1.83 3.29 0.52", "C 5.44 0.96 -1.07", "H 6.35 1.42 -1.49", "H 5.18 0.13 -1.72", "H 5.69 0.57 -0.08", "H 5.01 2.74 0.85", "H 3.96 3.79 -0.12", "H 5.65 3.56 -0.59", "C 1.33 -1.60 2.42", "C 0.05 0.28 3.01", "H 1.79 -2.20 1.64", "H 0.65 -2.26 2.99", "H 2.12 -1.28 3.11", "H -0.66 -0.35 3.56", "H -0.47 1.17 2.67", "H 0.83 0.57 3.72", "N -1.77 -0.81 0.30", "C -1.85 -2.03 1.09", "H -3.57 -0.05 1.07", "H -3.73 -0.99 -0.42", "H -3.05 0.65 -0.49", "H -2.55 -2.73 0.61", "H -0.89 -2.54 1.17", "H -2.21 -1.81 2.11", "C 1.30 -2.81 -0.79", "C 2.84 -0.97 -0.61", "H 0.25 -3.11 -0.83", "H 1.83 -3.27 -1.63", "H 1.75 -3.20 0.13", "H 3.14 -1.28 0.40", "H 3.49 -1.47 -1.33", "H 2.99 0.11 -0.70", "Ge 2.80 0.36 -3.85", "Ge -0.22 -2.65 -3.89", "Ge 5.54 3.11 -3.95", "Ge -2.72 0.17 -3.87", "Ge 0.12 2.97 -3.73", "Ge 1.76 4.14 -2.23", "Ge -1.91 -3.60 -2.29", "Ge -3.61 -1.95 -3.07", "Ge 6.35 5.19 -3.03", "Ge -6.73 -4.51 -2.24", "Ge 2.86 5.76 -3.78", "Ge -5.77 -2.80 -3.80", "Ge -1.42 -1.21 -5.45", "Ge 1.37 1.65 -5.37", "Ge 4.16 4.52 -5.44"]}, "run_times": ["the ground state of a slab in VASP, in PBEsol and then r²SCAN, with its answer to a field (118 atoms): 1,716 s on 16 vCPUs (AMD EPYC).", "the ground state of a slab in VASP, in PBEsol and then r²SCAN and then HSE06 (118 atoms): 2,678 s on 16 vCPUs (AMD EPYC).", "a core hole of a slab in VASP, in PBEsol and then r²SCAN, 10 runs (118 atoms): 630 to 1,061 s each on 16 vCPUs (AMD EPYC, Intel Xeon).", "a core hole of a slab in VASP, in PBEsol and then r²SCAN and then HSE06, 10 runs (118 atoms): 1,903 to 3,153 s each on 16 vCPUs (AMD EPYC, Intel Xeon)."]}